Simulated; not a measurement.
{"material": "Pt₃In on diamond(001)", "family": "contacts to diamond", "design": {"semiconductor": "diamond", "face": "(001)", "contact": "Pt3In", "termination": null}, "name": "Pt₃In on diamond(001)", "semiconductor": "diamond", "semiconductor_face": "(001)", "contact": "Pt3In", "contact_structure": "relaxed from COD 9009698", "contact_space_group": "Pm-3m", "spin": "none, so any magnetic order is left out", "terminating_element": null, "segregated_element": null, "method": "Periodic cells of alternating semiconductor and contact, each with two interfaces and its own orientation of the contact, which takes the strain. The learned potential PET-MAD chose each cell's endings and arrangement. Our DFT code then relaxed all but the semiconductor's middle in r²SCAN (PAW, 480 eV). A barrier joins r²SCAN's Fermi level to the bulk's HSE06 band edges through the electrostatic potential in that middle, with spin–orbit coupling in the valence edge. It and the interface energy are means of the cell's two interfaces. The interface energy is against the bulk semiconductor and the strained contact, whose strain energy is the learned potential's, at the chemical potentials given, which are in the middle of any range that is left free, and against the pure element for any added atoms. That with no reservoir has each cell at the potentials that favour it least, of those that the two crystals allow. A relaxation has settled once its forces are under 0.12 eV/Å and the next step promises under 0.03 eV, or once they are under 0.35 eV/Å and two steps have gained under 0.03 eV.", "check_against_measurements": {"summary": "This method failed its comparison with measurements on such contacts. Against published hole barriers of 38 contacts on bare or terminated diamond, it was 0.62 eV off (root mean square), and 0.31 eV too high on average. The difference between two contacts or terminations was 0.66 eV off, which ties with the 0.67 eV of predicting none. Compounds and interface energies are unchecked. That comparison came before terminated faces were made to keep their order, and a rerun of most of those cases was no better. The calculated gap is 5.30 eV, against a measured 5.47 (as quoted by Baumann and Nemanich, Journal of Applied Physics 83, 2072, 1998). So these values are this method's, and aren't known to be a real contact's.", "properties": {}}, "notes": ["with one cell, the barrier is that of the arrangement found, and another search could give a different one", "every interface is clean and at 0 K; the search lets the outer 3 to 4 Å of each crystal mix, which for a reactive metal can take up most or all of the contact, as that may be only 11 Å thick", "the search is short and can miss the lowest arrangement, and the barriers have no image lowering or band bending", "the k-mesh is shifted to leave out the zone's centre, so states at a band's very edge aren't sampled; a negative barrier means that the Fermi level lies in the band, and its size is rough", "VASP supplied the band edges' small steps from the k-mesh to the true extrema, and the spin–orbit shift"], "caution": "Some of these results are doubtful; see the notes after them.", "electron_barrier_eV": 4.47, "hole_barrier_eV": 0.83, "hse06_band_gap_eV": 5.3, "interface_energy_J_per_m2": 4.23, "interface_energy_with_no_reservoir_J_per_m2": 4.23, "values_are": "means over the cells", "cells_without_a_result": 0, "barrier_standard_error_eV": 0.33, "barrier_standard_error_is": "from the difference between a cell's two interfaces", "chemical_potentials_against_the_elements_eV": {"C": 0.0, "Pt": -0.29, "In": -0.87}, "cells": [{"contact_face": "(100)", "contact_strains_percent": [-0.8, -0.8], "area_angstrom2": 31.7, "formula": "C99In8Pt24", "electron_barrier_eV": 4.47, "hole_barrier_eV": 0.83, "interface_energy_J_per_m2": 4.23, "rough_electron_barriers_at_the_semiconductors_upper_and_lower_faces_from_the_field_in_its_middle_eV": [4.8, 4.14], "k_mesh": [6, 6, 1], "largest_force_eV_per_angstrom": 0.333, "relaxation_settled": true, "thickest_mixed_layer_angstrom": 0.0, "contact_atoms": 32, "contact_atoms_over_3.6_angstrom_from_the_semiconductors": 24, "structure_from_the_learned_potential": {"lattice_angstrom": [[2.518, 5.035, 0.0], [-5.035, 2.518, 0.0], [1.205, 1.425, 34.86]], "species": ["Pt", "In", "In", "Pt", "Pt", "Pt", "Pt", "Pt", "C", "C", "C", "C", "C", "C", "C", "C", "C", "C", "C", "C", "C", "C", "C", "C", "C", "C", "C", "C", "C", "C", "C", "C", "C", "C", "C", "C", "C", "C", "C", "C", "C", "C", "C", "C", "C", "C", "C", "C", "C", "C", "C", "C", "C", "C", "C", "C", "C", "C", "C", "C", "C", "C", "C", "C", "C", "C", "C", "C", "C", "C", "C", "C", "C", "C", "C", "C", "C", "C", "C", "C", "C", "C", "C", "C", "C", "C", "C", "C", "C", "C", "C", "C", "C", "C", "C", "C", "C", "C", "C", "C", "C", "C", "C", "C", "C", "C", "C", "Pt", "Pt", "In", "In", "Pt", "Pt", "Pt", "Pt", "In", "In", "Pt", "Pt", "Pt", "Pt", "Pt", "Pt", "In", "In", "Pt", "Pt", "Pt", "Pt", "Pt", "Pt"], "cartesian_positions_angstrom": [[0.684, 5.452, -11.876], [-0.565, 2.934, -11.733], [-1.824, 6.914, -11.692], [-3.091, 4.269, -11.652], [-1.145, 5.027, -9.898], [1.325, 3.646, -9.594], [-1.389, 1.536, -9.429], [-3.795, 2.924, -8.698], [1.212, 5.03, -8.034], [-3.765, 4.884, -7.981], [-1.267, 4.536, -7.919], [-1.226, 2.898, -7.865], [2.435, 5.062, -7.174], [-0.016, 4.976, -7.151], [-2.519, 4.96, -7.132], [0.037, 2.544, -7.093], [-2.46, 2.578, -7.095], [-2.492, 6.287, -6.292], [-0.024, 6.296, -6.291], [-0.026, 1.262, -6.236], [0.055, 3.774, -6.185], [-2.552, 3.772, -6.172], [-1.259, 6.299, -5.375], [-1.272, 1.256, -5.357], [1.284, 3.777, -5.336], [-3.794, 3.772, -5.323], [-1.253, 3.775, -5.317], [-1.256, 5.038, -4.456], [-3.784, 2.513, -4.455], [-1.263, 2.513, -4.449], [1.266, 5.038, -4.454], [1.261, 2.517, -4.443], [0.0, 5.036, -3.561], [-2.518, 2.518, -3.561], [-2.518, 5.036, -3.561], [0.0, 0.0, -3.561], [0.0, 2.518, -3.561], [0.0, 6.294, -2.67], [-2.518, 3.777, -2.67], [-2.518, 6.294, -2.67], [0.0, 1.259, -2.67], [0.0, 3.777, -2.67], [1.259, 3.777, -1.78], [-1.259, 1.259, -1.78], [-1.259, 3.777, -1.78], [-1.259, 6.294, -1.78], [-3.777, 3.777, -1.78], [1.259, 5.036, -0.89], [-1.259, 2.518, -0.89], [-1.259, 5.036, -0.89], [-3.777, 2.518, -0.89], [1.259, 2.518, -0.89], [-2.518, 5.036, 0.0], [0.0, 0.0, 0.0], [0.0, 2.518, 0.0], [0.0, 5.036, 0.0], [-2.518, 2.518, 0.0], [-2.518, 6.294, 0.89], [0.0, 1.259, 0.89], [0.0, 3.777, 0.89], [-2.518, 1.259, 0.89], [-2.518, 3.777, 0.89], [-1.259, 3.777, 1.78], [-1.259, 6.294, 1.78], [-3.777, 3.777, 1.78], [1.259, 3.777, 1.78], [-1.259, 1.259, 1.78], [-1.259, 5.036, 2.67], [-3.777, 2.518, 2.67], [1.259, 2.518, 2.67], [1.259, 5.036, 2.67], [-1.259, 2.518, 2.67], [0.0, 2.518, 3.561], [0.0, 5.036, 3.561], [-2.518, 2.518, 3.561], [-2.518, 5.036, 3.561], [0.0, 0.0, 3.561], [-2.522, 1.258, 4.446], [-2.515, 6.293, 4.449], [-0.003, 3.775, 4.454], [0.0, 1.262, 4.449], [-2.518, 3.779, 4.451], [-1.256, 1.257, 5.334], [-1.265, 6.29, 5.34], [1.254, 3.768, 5.342], [-3.771, 3.79, 5.338], [-1.259, 3.769, 5.348], [1.237, 5.03, 6.198], [-3.762, 2.521, 6.2], [-1.229, 2.515, 6.241], [-1.288, 5.029, 6.237], [-3.768, 5.034, 6.277], [-2.52, 7.55, 7.014], [-2.46, 2.497, 7.092], [-0.065, 5.044, 7.094], [0.031, 2.502, 7.191], [-2.543, 5.038, 7.204], [-2.522, 1.254, 7.978], [0.029, 1.153, 8.001], [-2.543, 6.392, 8.009], [-2.504, 3.699, 8.084], [-0.007, 3.841, 8.081], [-1.246, 0.912, 8.794], [-1.268, 6.642, 8.802], [-3.77, 3.258, 8.824], [1.251, 4.292, 8.828], [-1.254, 3.773, 8.988], [-1.183, 2.236, 10.44], [-1.336, 5.31, 10.441], [-3.557, 3.44, 11.004], [1.049, 4.113, 11.009], [0.013, 6.287, 12.778], [-1.245, 3.768, 12.811], [-5.018, 2.509, 13.012], [-3.758, 5.029, 13.124], [0.598, 4.437, 14.97], [-3.084, 3.104, 14.973], [-0.646, 1.88, 14.99], [-1.84, 5.657, 14.997], [-2.502, 1.251, 17.032], [-3.764, 5.028, 16.994], [-5.021, 2.51, 17.005], [-1.241, 3.767, 17.022], [0.646, 4.404, 19.048], [-3.132, 3.144, 19.04], [-0.605, 1.885, 19.044], [-1.879, 5.654, 19.034], [-2.525, 1.25, 21.063], [-3.75, 5.04, 21.072], [-5.006, 2.494, 21.057], [-1.255, 3.779, 21.08]]}, "structure_relaxed_in_r2scan": {"lattice_angstrom": [[2.518, 5.035, 0.0], [-5.035, 2.518, 0.0], [1.185, 1.329, 34.657]], "species": ["Pt", "In", "In", "Pt", "Pt", "Pt", "Pt", "Pt", "C", "C", "C", "C", "C", "C", "C", "C", "C", "C", "C", "C", "C", "C", "C", "C", "C", "C", "C", "C", "C", "C", "C", "C", "C", "C", "C", "C", "C", "C", "C", "C", "C", "C", "C", "C", "C", "C", "C", "C", "C", "C", "C", "C", "C", "C", "C", "C", "C", "C", "C", "C", "C", "C", "C", "C", "C", "C", "C", "C", "C", "C", "C", "C", "C", "C", "C", "C", "C", "C", "C", "C", "C", "C", "C", "C", "C", "C", "C", "C", "C", "C", "C", "C", "C", "C", "C", "C", "C", "C", "C", "C", "C", "C", "C", "C", "C", "C", "C", "Pt", "Pt", "In", "In", "Pt", "Pt", "Pt", "Pt", "In", "In", "Pt", "Pt", "Pt", "Pt", "Pt", "Pt", "In", "In", "Pt", "Pt", "Pt", "Pt", "Pt", "Pt"], "cartesian_positions_angstrom": [[0.669, 5.544, -11.849], [-0.569, 3.042, -11.76], [-1.813, 7.002, -11.746], [-3.048, 4.397, -11.677], [-1.17, 5.142, -9.881], [1.274, 3.644, -9.56], [-1.334, 1.505, -9.42], [-3.783, 2.925, -8.706], [1.212, 5.038, -8.011], [-3.76, 4.885, -7.968], [-1.258, 4.54, -7.927], [-1.224, 2.905, -7.865], [2.436, 5.055, -7.169], [-0.018, 4.986, -7.142], [-2.508, 4.959, -7.126], [0.034, 2.544, -7.086], [-2.453, 2.588, -7.096], [-2.491, 6.285, -6.291], [-0.025, 6.306, -6.291], [-0.029, 1.262, -6.238], [0.054, 3.776, -6.179], [-2.554, 3.775, -6.167], [-1.261, 6.302, -5.372], [-1.275, 1.26, -5.357], [1.287, 3.78, -5.331], [-3.797, 3.774, -5.322], [-1.254, 3.775, -5.314], [-1.255, 5.039, -4.454], [-3.784, 2.516, -4.452], [-1.263, 2.515, -4.446], [1.266, 5.042, -4.453], [1.26, 2.517, -4.443], [0.0, 5.036, -3.561], [-2.518, 2.518, -3.561], [-2.518, 5.036, -3.561], [0.0, 0.0, -3.561], [0.0, 2.518, -3.561], [0.0, 6.294, -2.67], [-2.518, 3.777, -2.67], [-2.518, 6.294, -2.67], [0.0, 1.259, -2.67], [0.0, 3.777, -2.67], [1.259, 3.777, -1.78], [-1.259, 1.259, -1.78], [-1.259, 3.777, -1.78], [-1.259, 6.294, -1.78], [-3.777, 3.777, -1.78], [1.259, 5.036, -0.89], [-1.259, 2.518, -0.89], [-1.259, 5.036, -0.89], [-3.777, 2.518, -0.89], [1.259, 2.518, -0.89], [-2.518, 5.036, 0.0], [0.0, 0.0, 0.0], [0.0, 2.518, 0.0], [0.0, 5.036, 0.0], [-2.518, 2.518, 0.0], [-2.518, 6.294, 0.89], [0.0, 1.259, 0.89], [0.0, 3.777, 0.89], [-2.518, 1.259, 0.89], [-2.518, 3.777, 0.89], [-1.259, 3.777, 1.78], [-1.259, 6.294, 1.78], [-3.777, 3.777, 1.78], [1.259, 3.777, 1.78], [-1.259, 1.259, 1.78], [-1.259, 5.036, 2.67], [-3.777, 2.518, 2.67], [1.259, 2.518, 2.67], [1.259, 5.036, 2.67], [-1.259, 2.518, 2.67], [0.0, 2.518, 3.561], [0.0, 5.036, 3.561], [-2.518, 2.518, 3.561], [-2.518, 5.036, 3.561], [0.0, 0.0, 3.561], [-2.513, 1.26, 4.447], [-2.525, 6.292, 4.452], [-0.005, 3.776, 4.452], [0.004, 1.261, 4.45], [-2.513, 3.777, 4.452], [-1.252, 1.261, 5.334], [-1.261, 6.296, 5.33], [1.246, 3.769, 5.342], [-3.766, 3.786, 5.341], [-1.259, 3.776, 5.349], [1.238, 5.033, 6.198], [-3.755, 2.523, 6.201], [-1.228, 2.517, 6.236], [-1.294, 5.038, 6.238], [-3.774, 5.036, 6.269], [-2.519, 7.556, 7.022], [-2.456, 2.508, 7.085], [-0.06, 5.049, 7.085], [0.03, 2.516, 7.181], [-2.55, 5.04, 7.189], [-2.522, 1.262, 7.962], [0.014, 1.178, 8.0], [-2.54, 6.381, 7.999], [-2.516, 3.708, 8.068], [-0.012, 3.846, 8.07], [-1.26, 0.941, 8.783], [-1.266, 6.619, 8.781], [-3.78, 3.282, 8.833], [1.254, 4.279, 8.832], [-1.266, 3.78, 8.94], [-1.128, 2.286, 10.448], [-1.397, 5.276, 10.451], [-3.574, 3.391, 10.992], [1.05, 4.159, 10.997], [0.015, 6.286, 12.667], [-1.247, 3.769, 12.862], [-5.019, 2.5, 13.023], [-3.76, 5.025, 13.082], [0.606, 4.436, 14.943], [-3.097, 3.096, 14.947], [-0.65, 1.886, 14.904], [-1.84, 5.643, 14.916], [-2.502, 1.25, 16.917], [-3.768, 5.022, 16.909], [-5.026, 2.506, 16.905], [-1.24, 3.761, 16.92], [0.651, 4.394, 18.895], [-3.143, 3.15, 18.895], [-0.606, 1.891, 18.916], [-1.881, 5.644, 18.893], [-2.52, 1.253, 20.829], [-3.75, 5.053, 20.941], [-5.013, 2.501, 20.86], [-1.254, 3.78, 20.894]]}}], "notes_on_the_results": {"notes": ["at hole barriers under 0.59 eV the Fermi level is inside r²SCAN's own valence band, whose holes may hold the barrier up"]}, "run_times": ["structure search with the learned potential PET-MAD (131 atoms): 814 s on 16 vCPUs (AMD EPYC).", "r²SCAN relaxation in our DFT code (131 atoms): 97 s on 16 vCPUs (AMD EPYC).", "r²SCAN single point in our DFT code (131 atoms): 482 s on 16 vCPUs (AMD EPYC)."]}